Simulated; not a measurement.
{"material": "amorphous SiO₂/largely crystalline HfO₂ with an oxide layer of 75% Lu and 25% La", "family": "dipole layers between amorphous silica and largely crystalline hafnia", "design": {"dopant": "La", "codopant": "Lu", "share": 75}, "added_cations_1e14_per_cm2": {"La": 1.81, "Lu": 5.44}, "method": "Learned potentials made this structure. NEP89 quenched the two films, and PET-MAD relaxed them, and then, with every mass set to 25 u, melted the middle of the stack at 5000 K, held it at 3200 K for 4.5 ps, cooled it to 1400 K in 9 ps and then to 100 K, and relaxed it. r²SCAN at 500 eV (PAW, Γ point, dipole correction) then relaxed it for up to 12 steps, towards 0.12 eV/Å. Atoms tagged 0 stayed where the potentials put them, and those tagged 2 moved as one body. The undoped stacks' and crystalline oxides' values were calculated beforehand in the DFT code, with the same PAW files. A threshold shift is the vacuum step of a blank, which is the same stack with a layer of HfO₂, less this stack's.", "check_against_measurements": "This method missed its check: for six elements, differences between mean shifts were 0.32 V off, where 0.25 was allowed and predicting no change gives 0.44. That supports a large change's direction, and not its size. The other quantities are unchecked. No measured shift was compared for Lu.", "limits": "There is no silicon channel, gate metal or fixed charge, and the layer was put at the interface by hand. The potentials have no explicit long-range electrostatics. PET-MAD's energies favour large dipoles more than r²SCAN's do, so it probably exaggerates differences between layers. The slab's free faces can set its gap. The melt's height is fixed by an assumed volume for each oxide, which the added thickness mostly repeats.", "note": "This is one small glass. Its step scatters from glass to glass by 0.6 to 1.2 V, depending on the layer, so only the mean of many is a prediction. A state's shares are as the DFT code divides it among the atoms, and another division would give other shares.", "zero_of_the_shifts": "The blank only adds HfO₂ to HfO₂, which should shift nothing, yet its vacuum step lies 0.26 ± 0.05 V from that of the stack with no layer, for an unknown cause. So the zero of these shifts is unsure by about that much, and those from the blank were mostly more negative than the measured ones.", "threshold_shift_of_all_cells_V": {"mean": -0.294, "standard_error": 0.073, "cells": 128, "mean_from_the_stack_with_no_layer": -0.029}, "r2SCAN": {"vacuum_step_hafnia_less_silica_eV": -1.619, "slab_gap_eV": 4.18, "highest_filled_state_shares": {"O": 0.91, "Si": 0.04, "Hf": 0.0, "Lu": 0.06, "La": 0.0}, "lowest_empty_state_shares": {"O": 0.4, "Si": 0.0, "Hf": 0.6, "Lu": 0.0, "La": 0.0}, "threshold_shift_V": 0.823, "largest_force_left_eV_per_angstrom": 0.089, "dopants": {"La": {"effective_coordination_number": 4.0, "oxygen_bond_angstrom": 2.361, "share_of_its_oxygens_on_Si": 0.44, "share_of_its_oxygens_on_Hf": 0.78}, "Lu": {"effective_coordination_number": 5.29, "oxygen_bond_angstrom": 2.191, "share_of_its_oxygens_on_Si": 0.56, "share_of_its_oxygens_on_Hf": 0.4}}, "Si_O_Si_bridges": 40, "oxygens_on_one_Si": 16, "O_O_bonds": 0}, "structure_from_the_learned_potentials": {"cell_angstrom": [10.5, 10.5, 29.0], "elements": "O Si O O Si O O O Si O O O Si Si O O Si O O Si Si Si O O O O O O O Si Si O O Si O Si Si O Si O O O O O O O Si O O Si O Si O Si O Si O O O Si O O O Si O O Si Si O O O O O O Hf O O Hf O Hf O Hf O O Hf O O O O O O Hf O O Hf Hf O O Hf O Hf O O O O O O Hf Hf Hf O Hf O Hf Hf O Hf O O O O Hf O O O Hf Hf O O Hf O O O Hf O O Hf O O O Hf O O O O Lu Lu La O O O O Lu O O O Lu O O La O O Lu Lu", "tags": "11101001111001111000000001101101110011010000100011111010011010010000101122212222121121212211212111112211211111222112112211221221122212111222122111111111111111111111", "positions_angstrom": [[4.621, 0.386, 14.277], [9.619, 8.329, 11.715], [5.991, 6.188, 9.032], [5.727, 4.44, 7.285], [3.332, 0.851, 11.337], [9.86, 3.636, 5.885], [4.069, 10.345, 7.624], [7.265, 8.119, 10.318], [10.186, 5.41, 11.302], [6.86, 3.855, 9.649], [6.14, 9.656, 12.41], [3.89, 1.062, 5.281], [5.192, 7.603, 6.069], [8.243, 2.049, 12.936], [0.922, 5.196, 10.26], [3.222, 5.739, 9.066], [1.67, 6.246, 9.241], [2.062, 2.992, 5.634], [9.553, 6.292, 6.043], [6.739, 4.906, 8.442], [4.602, 10.347, 6.078], [10.162, 10.208, 6.511], [0.714, 2.523, 7.821], [4.682, 3.587, 5.197], [3.867, 2.398, 7.54], [6.234, 7.02, 13.435], [1.96, 0.889, 12.261], [0.279, 1.008, 5.714], [8.886, 2.316, 9.006], [8.454, 8.585, 9.366], [3.622, 2.554, 5.92], [9.487, 6.85, 11.039], [8.404, 3.38, 13.847], [5.602, 0.632, 13.054], [6.201, 0.14, 6.246], [4.479, 6.776, 8.913], [3.099, 7.366, 15.334], [0.382, 1.595, 10.367], [4.22, 1.172, 8.566], [3.106, 1.334, 9.803], [7.399, 4.626, 5.309], [4.439, 8.884, 5.371], [8.222, 4.952, 7.756], [5.248, 6.187, 5.274], [5.59, 0.885, 9.321], [1.017, 6.368, 7.75], [5.783, 4.693, 5.692], [9.318, 7.638, 8.379], [8.489, 8.422, 12.926], [6.91, 8.474, 13.356], [3.704, 9.796, 11.378], [0.58, 1.77, 11.974], [0.531, 8.498, 12.497], [8.778, 4.847, 6.209], [6.978, 1.275, 13.607], [7.301, 9.563, 6.749], [8.658, 9.953, 5.97], [0.007, 5.557, 12.91], [1.596, 7.662, 9.97], [10.303, 7.266, 7.134], [7.732, 2.17, 11.406], [10.142, 0.188, 8.065], [4.367, 7.405, 7.439], [8.186, 3.144, 10.206], [7.586, 9.566, 8.351], [0.325, 8.695, 6.481], [10.347, 1.604, 8.832], [0.586, 2.57, 6.206], [9.151, 4.224, 10.939], [6.732, 8.081, 6.346], [9.444, 9.348, 10.457], [4.354, 7.8, 10.135], [8.862, 9.426, 21.789], [5.363, 6.703, 21.988], [1.863, 8.177, 23.374], [7.223, 8.023, 19.928], [3.604, 1.781, 23.797], [0.109, 0.341, 22.267], [5.356, 4.174, 21.791], [0.109, 5.59, 22.274], [5.634, 5.184, 17.976], [5.365, 8.176, 23.378], [1.954, 5.375, 18.107], [1.728, 10.285, 17.972], [7.11, 0.339, 22.275], [8.85, 7.834, 17.965], [7.108, 1.779, 23.803], [1.581, 2.434, 18.649], [0.113, 9.472, 23.741], [1.86, 6.702, 21.986], [9.953, 8.949, 15.429], [8.74, 4.024, 19.681], [1.859, 1.453, 21.982], [7.387, 6.986, 16.225], [8.857, 2.926, 23.379], [1.833, 9.23, 19.709], [3.817, 8.776, 15.736], [9.715, 1.258, 12.816], [7.138, 1.282, 18.497], [8.997, 2.385, 18.449], [1.857, 2.925, 23.375], [7.116, 9.472, 23.751], [7.059, 0.316, 16.623], [3.683, 2.888, 19.852], [3.612, 7.033, 23.797], [0.091, 0.085, 20.106], [3.513, 0.115, 20.147], [5.424, 3.924, 19.619], [5.16, 10.232, 16.08], [0.106, 1.188, 18.07], [0.109, 1.778, 23.799], [3.61, 5.59, 22.273], [8.862, 6.703, 21.987], [3.581, 1.359, 18.505], [8.27, 9.033, 16.36], [8.859, 1.456, 21.985], [2.018, 4.155, 19.671], [0.101, 4.866, 20.082], [3.615, 9.475, 23.749], [0.114, 7.03, 23.802], [7.082, 2.801, 19.966], [9.041, 9.051, 19.678], [5.368, 9.423, 21.792], [5.36, 1.452, 21.989], [7.117, 5.34, 20.131], [8.864, 8.176, 23.375], [7.11, 5.588, 22.276], [3.736, 5.365, 20.077], [3.482, 8.098, 19.502], [3.61, 0.339, 22.272], [7.1, 4.221, 23.752], [1.866, 9.424, 21.788], [5.424, 2.398, 18.122], [5.357, 2.927, 23.377], [7.096, 0.045, 20.061], [0.302, 7.956, 19.536], [5.367, 9.053, 19.668], [8.851, 4.175, 21.794], [7.114, 7.029, 23.803], [1.857, 4.174, 21.792], [7.188, 6.604, 18.401], [0.102, 4.221, 23.748], [3.606, 4.224, 23.749], [4.084, 6.176, 15.81], [1.702, 7.473, 16.202], [0.332, 7.224, 14.357], [5.688, 9.462, 10.217], [6.269, 5.564, 15.136], [2.57, 7.335, 13.796], [4.706, 1.497, 12.0], [10.338, 5.555, 15.631], [8.734, 5.205, 18.09], [0.087, 6.324, 17.624], [8.98, 10.291, 18.042], [0.361, 1.474, 16.132], [6.79, 9.147, 14.848], [10.355, 3.898, 14.311], [0.918, 3.159, 12.663], [5.145, 10.42, 18.227], [1.761, 10.417, 15.42], [3.559, 0.987, 16.485], [5.581, 7.845, 18.036], [3.845, 6.46, 18.105], [2.619, 8.075, 11.658]]}, "structure_after_r2SCAN": {"cell_angstrom": [10.5, 10.5, 29.0], "elements": "O Si O O Si O O O Si O O O Si Si O O Si O O Si Si Si O O O O O O O Si Si O O Si O Si Si O Si O O O O O O O Si O O Si O Si O Si O Si O O O Si O O O Si O O Si Si O O O O O O Hf O O Hf O Hf O Hf O O Hf O O O O O O Hf O O Hf Hf O O Hf O Hf O O O O O O Hf Hf Hf O Hf O Hf Hf O Hf O O O O Hf O O O Hf Hf O O Hf O O O Hf O O Hf O O O Hf O O O O Lu Lu La O O O O Lu O O O Lu O O La O O Lu Lu", "tags": "11101001111001111000000001101101110011010000100011111010011010010000101122212222121121212211212111112211211111222112112211221221122212111222122111111111111111111111", "positions_angstrom": [[4.769, 0.184, 14.036], [9.878, 8.359, 11.624], [6.0, 6.198, 9.024], [5.727, 4.44, 7.285], [3.435, 0.925, 11.316], [9.86, 3.636, 5.885], [4.069, 10.345, 7.624], [7.369, 8.146, 10.35], [10.289, 5.426, 11.299], [6.888, 3.885, 9.675], [6.465, 9.894, 12.21], [3.89, 1.062, 5.281], [5.192, 7.603, 6.069], [8.337, 2.166, 13.0], [1.006, 5.201, 10.247], [3.255, 5.726, 9.067], [1.708, 6.262, 9.22], [2.062, 2.992, 5.634], [9.553, 6.292, 6.043], [6.739, 4.906, 8.442], [4.602, 10.347, 6.078], [10.162, 10.208, 6.511], [0.714, 2.523, 7.821], [4.682, 3.587, 5.197], [3.867, 2.398, 7.54], [6.464, 7.229, 13.153], [2.06, 0.883, 12.258], [0.279, 1.008, 5.714], [8.896, 2.318, 9.051], [8.524, 8.614, 9.369], [3.622, 2.554, 5.92], [9.63, 6.874, 11.015], [8.58, 3.498, 13.9], [5.736, 0.743, 12.906], [6.201, 0.14, 6.246], [4.479, 6.776, 8.913], [3.604, 7.499, 15.256], [0.423, 1.556, 10.359], [4.22, 1.172, 8.566], [3.116, 1.365, 9.794], [7.399, 4.626, 5.309], [4.439, 8.884, 5.371], [8.222, 4.952, 7.756], [5.248, 6.187, 5.274], [5.612, 0.953, 9.294], [1.017, 6.368, 7.75], [5.783, 4.693, 5.692], [9.318, 7.638, 8.379], [8.78, 8.591, 12.812], [7.196, 8.65, 13.127], [3.909, 9.898, 11.343], [0.671, 1.781, 11.945], [0.802, 8.469, 12.382], [8.778, 4.847, 6.209], [7.0, 1.457, 13.671], [7.301, 9.563, 6.749], [8.658, 9.953, 5.97], [0.146, 5.561, 12.895], [1.708, 7.696, 9.906], [10.303, 7.266, 7.134], [7.78, 2.272, 11.484], [10.142, 0.188, 8.065], [4.367, 7.405, 7.439], [8.224, 3.195, 10.233], [7.586, 9.566, 8.351], [0.325, 8.695, 6.481], [10.347, 1.604, 8.832], [0.586, 2.57, 6.206], [9.214, 4.27, 10.938], [6.732, 8.081, 6.346], [9.606, 9.362, 10.369], [4.441, 7.834, 10.103], [9.592, 9.356, 21.531], [6.093, 6.633, 21.73], [2.593, 8.107, 23.116], [7.939, 7.981, 19.657], [4.334, 1.712, 23.54], [0.839, 0.271, 22.01], [6.086, 4.104, 21.534], [0.839, 5.52, 22.017], [6.328, 5.132, 17.712], [6.095, 8.107, 23.12], [2.695, 5.291, 17.853], [2.479, 10.33, 17.729], [7.84, 0.269, 22.017], [9.523, 7.825, 17.675], [7.838, 1.709, 23.545], [2.258, 2.402, 18.458], [0.843, 9.402, 23.483], [2.59, 6.633, 21.728], [10.488, 9.019, 15.167], [9.464, 4.019, 19.433], [2.589, 1.383, 21.724], [8.043, 7.009, 15.892], [9.587, 2.856, 23.121], [2.553, 9.21, 19.441], [4.361, 8.852, 15.747], [9.802, 1.37, 12.844], [7.93, 1.29, 18.274], [9.755, 2.378, 18.24], [2.587, 2.855, 23.117], [7.846, 9.403, 23.493], [7.7, 0.341, 16.424], [4.397, 2.848, 19.618], [4.342, 6.963, 23.54], [0.808, 0.035, 19.853], [4.233, 0.058, 19.917], [6.146, 3.87, 19.362], [5.763, 10.344, 15.85], [0.825, 1.154, 17.815], [0.839, 1.708, 23.541], [4.34, 5.52, 22.015], [9.592, 6.634, 21.729], [4.254, 1.337, 18.272], [8.833, 9.031, 16.099], [9.589, 1.386, 21.728], [2.743, 4.111, 19.428], [0.827, 4.895, 19.818], [4.345, 9.405, 23.491], [0.844, 6.961, 23.544], [7.831, 2.784, 19.741], [9.734, 9.014, 19.399], [6.098, 9.354, 21.535], [6.09, 1.382, 21.731], [7.829, 5.311, 19.873], [9.594, 8.107, 23.118], [7.84, 5.518, 22.018], [4.467, 5.313, 19.838], [4.173, 8.046, 19.258], [4.34, 0.269, 22.014], [7.83, 4.151, 23.494], [2.596, 9.354, 21.53], [6.164, 2.305, 17.953], [6.087, 2.857, 23.119], [7.785, 0.002, 19.784], [1.012, 7.937, 19.25], [6.05, 9.015, 19.392], [9.581, 4.106, 21.536], [7.844, 6.959, 23.545], [2.587, 4.104, 21.534], [7.889, 6.56, 18.116], [0.832, 4.151, 23.491], [4.336, 4.154, 23.492], [4.588, 6.257, 15.58], [2.223, 7.517, 16.137], [0.812, 7.228, 14.284], [5.801, 9.491, 10.092], [6.765, 5.675, 14.756], [2.991, 7.585, 13.736], [4.762, 1.672, 11.975], [11.002, 5.514, 15.523], [9.435, 5.182, 17.846], [0.824, 6.294, 17.518], [9.667, 10.294, 17.791], [1.016, 1.572, 15.89], [7.164, 9.242, 14.659], [10.661, 3.866, 14.304], [1.095, 3.185, 12.544], [5.69, 10.312, 17.917], [2.483, 10.564, 15.092], [4.253, 1.206, 16.241], [6.282, 7.788, 17.794], [4.552, 6.407, 17.87], [2.832, 8.139, 11.564]]}, "run_times": ["melt and quench of 2 cells with the learned potential PET-MAD, 64 runs (164 atoms): 2,063 to 4,478 s each on 4 vCPUs (AMD EPYC, Intel Xeon).", "r²SCAN relaxation, 128 runs (164 atoms): 134 to 1,118 s each on 16 vCPUs (AMD EPYC, Intel Xeon).", "HSE06 single point, 4 runs (164 atoms): 460 to 933 s each on 16 vCPUs (AMD EPYC, Intel Xeon)."]}